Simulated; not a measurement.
{"formula": "TiAuIn", "space_group": "F-43m", "property": "surface energy and band edges", "of": {"face": "(1 1 1)", "terminations": ["In, with Au at 0.91 Å beneath it as cut", "Ti, with Au at 0.91 Å beneath it as cut"]}, "method": {"name": "r²SCAN on a slab", "program": "dft"}, "notes": ["The cut breaks 17.5 Ti–In (3.14 Å), 5.8 Au–In (2.72 Å) and 5.8 Ti–Au (2.72 Å) bonds per nm², for the two new faces together.", "The slab's two sides differ, so its energy and stress are their means, and any pair of numbers is in the order of the terminations.", "The slab is bare and stoichiometric. A learned potential (PET-OMat) chose its cut.", "The values leave out spin–orbit coupling.", "The remaining notes are on the crystal's structure and ground state.", "In an intermetallic compound, boride, carbide or silicide of a transition metal, the gap in r²SCAN can be too wide as well as too narrow."], "caution": "Some of these results are doubtful; see the notes after them.", "structure": {"cell": {"a": 6.29}, "sites": [["Ti", "4a", 0, 0, 0], ["Au", "4c", 0.25, 0.25, 0.25], ["In", "4b", 0.5, 0.5, 0.5]], "relaxed_in": "r²SCAN", "starting_structure": "a calculated one from the Alexandria database", "slab": {"atoms": 18, "thickness_A": 21.8, "surface_cell": {"a": 4.45, "b": 4.45, "gamma": 120.0}}}, "values": {"mean_surface_energy_J_per_m2": null, "ionisation_energy_eV": null, "electron_affinity_eV": null}, "ground_state": {"method": "r²SCAN", "program": "dft", "energy_above_hull_meV_per_atom": 4, "magnetic_order": "none"}, "notes_on_the_results": {"notes": ["As cut, the slab has an electric field inside, from a polar cut or from charge that passes between its sides, and it wasn't relaxed. Another termination of this face needn't have one. Such a field tilts a slab's levels, and makes its energy depend on its thickness. So its figures are unreliable, and none is given as a value.", "The remaining notes are on the crystal's structure and ground state.", "Learned potentials relaxed some other structures of this formula and put them higher, and DFT didn't calculate them, so one may still be lower."], "on_the_method": {"known_error": "None applies, since it gives no value."}}, "run_times": {"this_property": ["The learned potential PET-OMat, first guess at the structure, which DFT may not use (3 atoms): 7 s on 4 vCPUs (AMD EPYC).", "The learned potential PET-OMat, screening and relaxations of candidate slabs, 5 runs (at most 128 atoms): from 23 s (1 face) to 2.9 min (7 faces) on 16 vCPUs (AMD EPYC), summing to 5.8 min.", "r²SCAN single point, 11 runs: from 20 s (3 atoms, 490 k-points) to 2.7 min (6 atoms, 1,911 k-points) on 4 vCPUs (Intel Xeon), summing to 14 min.", "r²SCAN single point, 15 runs (cell with vacuum): from 24 s (18 atoms, 169 k-points) to 6.1 min (33 atoms, 104 k-points) on 16 vCPUs, summing to 26 min.", "r²SCAN relaxation in a fixed cell, 12 runs (cell with vacuum): from 27 s (30 atoms, 54 k-points, 4 steps) to 2.2 min (24 atoms, 45 k-points, 5 steps) on 16 vCPUs, summing to 14 min.", "HSE06 single point with band energies (3 atoms, 6×6×6 k-mesh, bands at 2 k-points): 12 s on 16 vCPUs (AMD EPYC).", "r²SCAN single point with band energies, 2 runs (3 atoms, bands at 1 k-point): 5 s (6×6×6 k-mesh) and 8 s (7×7×7 k-mesh) on 4 vCPUs (Intel Xeon).", "HSE06 single point, 4 runs (cell with vacuum): from 2.5 min (21 atoms, 20 k-points) to 6.2 min (30 atoms, 16 k-points) on 16 vCPUs (Intel Xeon), summing to 17 min.", "Together these used 18 vCPU-hours.", "These runs were for 5 cuts of its faces together."]}}